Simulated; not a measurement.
{"formula": "Li2BaTcCl8", "space_group": "P-1", "property": "effective masses", "method": {"name": "r²SCAN+rVV10 without spin–orbit coupling or phonons, as the bare bands' conductivity masses, averaged over each edge's carriers at 300 K", "program": "The DFT code and BoltzTraP2 26.3.1"}, "notes": ["A carrier's mass is the harmonic mean over directions.", "The distance to the next band is the least at one k-point, among the states within 0.1 eV of the edge.", "The moments are held in their order, which a real crystal may have lost at 300 K. Another order, even of nearly the same energy, can halve or double a heavy mass.", "Values are capped at 50 mₑ. A heavier mass is only rough, and the interpolation's noise can make it far too light.", "The remaining notes are on the crystal's structure and ground state.", "Without a U, the gap in r²SCAN+rVV10 of a compound with moments on an open d shell can be several times too narrow.", "r²SCAN+rVV10 can choose the wrong magnetic order, or give one to a crystal that really has none."], "caution": "Some of these results are doubtful; see the notes after them.", "structure": {"cell": {"a": 5.962, "b": 6.527, "c": 8.636, "alpha": 116.74, "beta": 92.83, "gamma": 95.13}, "sites": [["Li", "2i", 0.4822, 0.6735, 0.1942], ["Ba", "1a", 0, 0, 0], ["Tc", "1b", 0, 0, 0.5], ["Cl", "2i", 0.073, 0.7105, 0.2191], ["Cl", "2i", 0.1702, 0.8013, 0.6336], ["Cl", "2i", 0.3414, 0.2225, 0.5232], ["Cl", "2i", 0.4766, 0.2746, 0.0538]], "relaxed_in": "r²SCAN+rVV10", "starting_structure": "a calculated one from the Alexandria database"}, "values": {"electron_mass_mₑ": 49, "electron_masses_by_direction_mₑ": {"at 19° from the normal to the ab plane": 28, "at 10° from the normal to the bc plane": "over 50", "at 18° from b": "over 50"}, "electron_density_of_states_mass_mₑ": 13, "effective_density_of_conduction_states_at_300_K_per_cm3": 1.2e+21, "distance_to_the_next_conduction_band_of_its_spin_eV": 0.02, "hole_mass_mₑ": 4.3, "hole_masses_by_direction_mₑ": {"at 3° from a": 1.8, "at 3° from b": 9.5, "at 2° from the normal to the ab plane": 32}, "hole_density_of_states_mass_mₑ": 5.1, "effective_density_of_valence_states_at_300_K_per_cm3": 2.9e+20, "distance_to_the_next_valence_band_of_its_spin_eV": 0.23}, "ground_state": {"method": "r²SCAN+rVV10", "program": "dft", "energy_above_hull_meV_per_atom": 72, "magnetic_order": "antiferromagnetic"}, "notes_on_the_results": {"notes": ["Electrons: 27.7 mₑ at 19° from the normal to the ab plane, 51 at 10° from the normal to the bc plane and 170 at 18° from b, with a harmonic mean of 48.7. Their density-of-states mass, with all bands and valleys, is 13.5 mₑ. At the edge's own wavevector, the next band of its spin lies 0.06 eV higher. Among the states within 0.1 eV of the edge, that vertical distance falls to about 0.02 eV.", "The magnetic cell is twice as large as the crystal's primitive cell. That folds the bands, so the next band can be the same one, brought from another wavevector."], "on_the_method": {"known_error": "We have no test on magnets or on bands as narrow as its electrons' and holes', whose masses depend strongly on the functional, and whose real carriers often hop as small polarons."}}, "run_times": {"this_property": ["r²SCAN+rVV10 single point with band energies, 4 runs (24 atoms, 75 k-points, spin-polarised): from 39 s (bands at 51 k-points) to 4.0 min (bands at 320 k-points) on 16 vCPUs (Intel Xeon), summing to 10 min.", "BoltzTraP2, band interpolation and Boltzmann transport (24 atoms, 14 bands, 300 irreducible k-points): 4 s on 4 vCPUs (Intel Xeon).", "Together these used 2.7 vCPU-hours."]}}